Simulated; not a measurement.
{"formula": "Ag2PbO2", "space_group": "C2/c", "property": "Seebeck coefficient against doping and temperature", "of": {"carriers": "electrons"}, "method": {"name": "Boltzmann equation at a constant relaxation time, on HSE06's bands with spin–orbit coupling, as our own script fitted them to its levels and r²SCAN's", "program": "The DFT code and BoltzTraP2 26.3.1", "known_error": "In our only tests with gaps over 1 eV in r²SCAN, on three oxides and TiCoSb, whose gaps reach 2.2 eV, it fell short of all 14 measured coefficients, typically by a third."}, "notes": ["BoltzTraP2 interpolated the bands from 506 k-points that symmetry leaves distinct, and misses further points near the edges by about 1 meV.", "Each mass is that of one parabolic band with as many electrons and the same conductivity or Seebeck coefficient.", "The values without an axis are for grains of all orientations side by side. In so low a symmetry the axes are the conductivity's principal ones, which are found anew at each doping and temperature.", "While one sign of carrier conducts, the coefficient depends on how the relaxation time changes with energy, and not on its length. The second set of values has scattering in proportion to the density of states, which in doped crystals missed measurements by more, nearly always falling short, and sometimes had the wrong sign.", "Doping only moves the Fermi level in the static crystal's bands, which is crude at 10²¹ per cm³. Phonon drag and polarons are left out, and whether the crystal can be so doped or so heated isn't calculated.", "The remaining notes are on the crystal's structure and ground state.", "r²SCAN puts Cu's and Ag's filled d levels too high, so such a compound's gap is typically 0.8 to 1.5 eV too narrow, and can close."], "caution": "The crystal's structure or ground state is in some doubt; see the notes after the results.", "values": {"net_doping_per_cm3": [1e+18, 1e+19, 1e+20, 1e+21], "seebeck_coefficient_microvolt_per_K": {"300 K": [-419, -228, -79, -28], "600 K": [-513, -317, -141, -59], "900 K": [-573, -376, -193, -91]}, "seebeck_coefficient_with_scattering_by_density_of_states_microvolt_per_K": {"300 K": [-365, -179, -48, 13], "600 K": [-456, -262, -91, 19], "900 K": [-507, -310, -126, 8]}, "seebeck_coefficient_by_axis_microvolt_per_K": {"best conducting": {"300 K": [-420, -229, -79, -35], "600 K": [-513, -317, -138, -70], "900 K": [-567, -370, -184, -103]}, "second": {"300 K": [-421, -230, -82, -15], "600 K": [-520, -324, -150, -42], "900 K": [-587, -391, -209, -74]}, "third": {"300 K": [-414, -223, -73, -32], "600 K": [-504, -308, -131, -60], "900 K": [-562, -366, -182, -88]}}, "conductivity_over_relaxation_time_1e18_per_ohm_m_s": {"300 K": [0.049, 0.48, 4.5, 29], "600 K": [0.046, 0.46, 4.3, 28], "900 K": [0.042, 0.42, 4.0, 27]}, "conductivity_over_relaxation_time_by_axis_1e18_per_ohm_m_s": {"best conducting": {"300 K": [0.057, 0.57, 5.4, 42], "600 K": [0.054, 0.54, 5.1, 40], "900 K": [0.049, 0.49, 4.6, 38]}, "second": {"300 K": [0.049, 0.49, 4.7, 26], "600 K": [0.047, 0.47, 4.6, 26], "900 K": [0.046, 0.46, 4.5, 26]}, "third": {"300 K": [0.04, 0.4, 3.5, 18], "600 K": [0.036, 0.36, 3.2, 18], "900 K": [0.032, 0.31, 2.9, 17]}}, "fermi_level_above_the_conduction_band_bottom_eV": {"300 K": [-0.06, 0.01, 0.13, 0.46], "600 K": [-0.18, -0.05, 0.11, 0.44], "900 K": [-0.32, -0.14, 0.07, 0.41]}, "conductivity_mass_in_electron_masses": {"300 K": [0.58, 0.58, 0.62, 0.98], "600 K": [0.61, 0.62, 0.65, 1.0], "900 K": [0.67, 0.67, 0.71, 1.0]}, "seebeck_mass_in_electron_masses": {"300 K": [0.56, 0.56, 0.59, 0.94], "600 K": [0.58, 0.58, 0.6, 1.0], "900 K": [0.62, 0.62, 0.65, 1.1]}, "highest_power_factor_over_relaxation_time_1e10_W_per_m_K2_s": {"300 K": 3.1, "600 K": 9.8, "900 K": 22}, "doping_at_that_power_factor_per_cm3": {"300 K": 4e+19, "600 K": 1e+21, "900 K": 1e+21}, "seebeck_coefficient_at_that_power_factor_microvolt_per_K": {"300 K": -131, "600 K": -59, "900 K": -91}, "with_a_coefficient_of_at_least_100_microvolt_per_K": {"highest_power_factor_over_relaxation_time_1e10_W_per_m_K2_s": {"600 K": 8.5, "900 K": 19}, "doping_at_that_power_factor_per_cm3": {"600 K": 1e+20, "900 K": 6e+20}, "seebeck_coefficient_at_that_power_factor_microvolt_per_K": {"600 K": -133, "900 K": -101}}, "gap_of_these_bands_eV": 2.18}, "structure": {"cell": {"a": 9.174, "b": 8.901, "c": 6.084, "beta": 134.66}, "sites": [["Ag", "4a", 0, 0, 0], ["Ag", "4c", 0.25, 0.25, 0], ["Pb", "4e", 0, 0.3811, 0.25], ["O", "8f", 0.1915, 0.4451, 0.1209]], "relaxed_in": "r²SCAN", "starting_structure": "a measured one from the Crystallography Open Database"}, "ground_state": {"method": "r²SCAN", "program": "dft", "energy_above_hull_meV_per_atom": 0, "magnetic_order": "none"}, "notes_on_the_results": {"notes": ["The bands are r²SCAN's, corrected by a fit to HSE06's own levels at 52 k-points. Near the edges the fit misses a point that is left out of it by about 10 meV, on average.", "The bands have a gap of 2.18 eV, against a gap of 1.51 eV in r²SCAN with spin–orbit coupling.", "Within 0.3 eV of their bottom, the conduction bands have minima at the zone-boundary point k = (0, 1, 0) (one valley). Here k is in the reciprocal axes of the conventional cell. Valleys with a barrier of under 15 meV between them count as one.", "The highest power factor is sought among the dopings of 10¹⁷ to 10²¹ per cm³ that give the coefficient the carriers' own sign, and leave the Fermi level within 0.5 eV of the gap. At 600 and 900 K it is still rising at one of those limits. At 600 and 900 K its coefficient is under 100 μV/K in size, so the carriers' own conduction of heat would leave a poor thermoelectric.", "The remaining notes are on the crystal's structure and ground state.", "Its cell's a ends 6% longer than in the measured structure from which it began, which is beyond the usual error."]}, "run_times": {"this_property": ["r²SCAN+SOC single point with band energies, 9 runs (10 atoms, 60 k-points): from 9 s (bands at 10 k-points) to 33 s (bands at 79 k-points) on 16 vCPUs, summing to 2.7 min.", "Gaussian-process model of a hybrid's correction to the bands, 4 runs: 2 to 3 s each on 4 vCPUs (AMD EPYC), summing to 10 s.", "HSE06+SOC single point with band energies, 3 runs (10 atoms, 3×3×3 k-mesh, light settings): from 60 s to 87 s (both of those: bands at 12 k-points) on 16 vCPUs, summing to 3.8 min.", "BoltzTraP2, band interpolation and Boltzmann transport (10 atoms, 7 bands, 506 irreducible k-points): 9 s on 4 vCPUs (AMD EPYC).", "BoltzTraP2, band interpolation and search for valleys (10 atoms, 7 bands, 506 irreducible k-points): 6 s on 4 vCPUs (AMD EPYC).", "Together these used 1.8 vCPU-hours."]}}